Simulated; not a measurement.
{"formula": "Cs3RbMn2Cl8", "space_group": "P-3m1", "property": "altermagnetism and spin splitting", "method": {"name": "r²SCAN+U+rVV10 (U = 1.7 eV on Mn)", "program": "dft", "known_error": "Its classing of a given order agreed with a second analysis for all 137 antiferromagnets in our tests, so it is as sure as the calculated order and structure."}, "notes": ["These values belong to the calculated collinear order, which may well not be the real one, and another order would have others.", "In the calculated order, spins are opposed in all of the Mn–Mn pairs at 5.67 Å and in none at 7.57 Å. The real crystal's pattern can be another.", "The remaining notes are on the crystal's structure and ground state.", "In our tests on five chlorides and bromides, the gap in r²SCAN with a U was up to 1.5 eV too narrow.", "r²SCAN+U+rVV10 can choose the wrong magnetic order, or give one to a crystal that really has none."], "caution": "The crystal's structure or ground state is in some doubt; see the notes after the results.", "structure": {"cell": {"a": 7.574, "c": 9.84}, "sites": [["Cs", "1a", 0, 0, 0], ["Cs", "2d", "1/3", "2/3", 0.3829], ["Rb", "1b", 0, 0, 0.5], ["Mn", "2d", "1/3", "2/3", 0.8165], ["Cl", "2d", "1/3", "2/3", 0.0508], ["Cl", "6i", 0.1723, 0.8277, 0.7076]], "relaxed_in": "r²SCAN+U+rVV10 (U = 1.7 eV on Mn)", "starting_structure": "a calculated one from the Alexandria database"}, "values": {"is_altermagnet": false, "largest_spin_moment_within_a_sphere_μB": 4.28}, "ground_state": {"method": "r²SCAN+U+rVV10", "program": "dft", "energy_above_hull_meV_per_atom": 82, "magnetic_order": "antiferromagnetic", "kind_of_order_is_decided_in_this_method": false}, "notes_on_the_results": {"notes": ["It isn't an altermagnet, since an inversion takes one spin's atoms to the other's, which makes the two spins' bands the same at every k-point. None of the orders that were searched is one.", "The remaining notes are on the crystal's structure and ground state.", "The magnetic order is undecided, since the lowest states are too close to rank with confidence.", "The gap depends on the order: in r²SCAN+U+rVV10 and on the same k-points, another state, with a net moment of 10.0 μB per formula unit, has a gap that is 0.06 eV narrower."]}}